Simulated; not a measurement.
{"formula": "CrNi6Rh2", "space_group": "C2/m", "property": "magnetic ground state among collinear orders", "method": {"name": "r²SCAN", "program": "dft", "known_error": "On metals of V to Ni other than oxides and halides in our tests, it told rightly whether a magnet has a net moment or is an antiferromagnet in 82 of 96, made strong magnets' net moments 14% too large on average, and gave moments to 13 of 22 that have no magnetic order. Its competing phases and elements may have used any of our builds. Put on one zero, their energies agreed within 0.13 meV per atom in nine of ten, but about one magnetic run in fifty ended in another state."}, "notes": ["The moments are spins alone, and a site's is that within a sphere whose radius is about 0.4 of its atom's shortest bond.", "A label such as Ni1 counts that element's sites, in the structure's order.", "Moments that are too large can reverse the polarisation's sign, as they do in iron.", "r²SCAN puts the magnetic metals Cr, Fe and Co too low in energy beside many of their compounds, so one that has been made can seem unstable, most of all where that element is among its competing phases.", "In our tests r²SCAN made most magnetic metals' net moments too large, a few by over half. A weak moment can be several times too large, and even a large one may not be real."], "caution": "Some of these results are doubtful; see the notes after them.", "structure": {"cell": {"a": 8.085, "b": 3.581, "c": 7.637, "beta": 108.89}, "sites": [["Cr", "2a", 0, 0, 0], ["Ni", "4i", -0.0003, 0, 0.6616], ["Ni", "4i", 0.3343, 0, 0.1154], ["Ni", "4i", 0.338, 0, 0.4489], ["Rh", "4i", 0.3315, 0, 0.7749]], "relaxed_in": "r²SCAN", "starting_structure": "a calculated one from the Alexandria database"}, "values": {"magnetic_order": "ferrimagnetic", "kind_of_order_is_decided_in_this_method": false, "net_moment_μB_per_formula_unit": 2.26, "magnetisation_T": 0.25, "site_moments_μB": {"Cr": -2.71, "Ni1": 0.75, "Ni2": 0.66, "Ni3": 0.79, "Rh": 0.6}, "spin_polarisation_at_fermi_level_percent": -61, "list_of_orders": [{"order": "parallel spins on Cr with Ni1, Ni2, Ni3 and Rh opposed", "energy_meV_per_magnetic_atom": -29}, {"order": "spins opposed in none of the Ni3–Ni3 pairs at 2.46 Å, none of the Ni1–Ni3 pairs at 2.49 Å, none of the Ni3–Ni3 pairs at 2.57 Å and half of the Cr–Ni1 pairs at 2.58 Å", "energy_meV_per_magnetic_atom": -28}, {"order": "parallel spins", "energy_meV_per_magnetic_atom": 0}, {"order": "spins opposed in all of the Ni3–Ni3 pairs at 2.46 Å, all of the Ni1–Ni3 pairs at 2.49 Å, all of the Ni3–Ni3 pairs at 2.57 Å and all of the Cr–Ni1 pairs at 2.58 Å (0.5 μB on Ni)", "energy_meV_per_magnetic_atom": 25}]}, "ground_state": {"method": "r²SCAN", "program": "dft", "energy_above_hull_meV_per_atom": 59}, "notes_on_the_results": {"notes": ["By their coarse meshes of k-points, the list's energies can be several meV off.", "The polarisation is averaged over about 0.1 eV, and is negative since it favours the minority spin.", "The magnetic order is undecided, since the lowest states are too close to rank with confidence. One of them has a net moment of 5.5 μB per formula unit, and the values are for another. Spins are parallel out to 2.54 Å, and opposed in all of the Cr–Ni2 pairs at 2.56 Å and in none of the Ni3–Ni3 pairs at 2.56 Å.", "This is the lowest state found from 24 collinear starts. The list's distances and energies, per Cr or Ni atom, are from rougher runs with fewer k-points, on the structure relaxed from parallel spins. With the two compared states relaxed and with the full k-points, the best other state whose large spins aren't parallel lies 1.6 meV per Cr or Ni atom higher. The list leaves out further states, from +14.1 up.", "By our own fit to the orders' energies, the Cr–Cr pairs at 3.55 Å favour opposed spins, yet this order has them parallel. So a non-collinear order, which this search leaves out, may be lower."]}}